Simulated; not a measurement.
{"material": "amorphous La₀.₉Sr₀.₁O₁.₄₅ on Si", "family": "amorphous insulators on silicon, germanium and other cubic channels", "design": {"channel": "Si", "host": "La", "guest": "Sr", "share": 0.1, "nitrogen": 0}, "what": "one periodic stack of amorphous La₀.₉Sr₀.₁O₁.₄₅ and Si(001), with two interfaces", "formula": "La36Sr4O74Si88", "method": "A stack is periodic, with two abrupt interfaces on Si(001), and has no native oxide, interlayer, hydrogen or fixed charge. The insulator has just enough extra anions to take the electrons of the faces' cut bonds. The insulator was melted and quenched between the faces by the learned potential PET-MAD, with every mass set to 25 u, under restraints that keep the channel whole, its back bonds free of anions, the anions apart and the film unpolarised. Then r²SCAN relaxed it for up to about eight steps at one k-point, with the channel's inner planes held, and lined up the two sides by the potentials at their atoms. The insulator's edges are medians over 6 cells of the glass alone, which PET-MAD quenched and r²SCAN relaxed. They are from PBE0 with 1/ε∞ of exact exchange, in one snapshot of PET-MAD's zero-point and 300 K vibrations. The channel's edges are HSE06's at r²SCAN's lattice, with the valence edge raised as spin–orbit coupling raises r²SCAN's. The code is our DFT code, but for the channel's lattice and spin–orbit shift and the glass's ε∞, which are VASP's.", "check_against_measurements": {"summary": "This method failed its check, against internal photoemission from one group on 12 channels and photoemission from seven groups on silicon. Between channels, a change in the insulator's conduction edge over the channel's valence edge was 0.68 eV off (root mean square), where 0.5 was allowed and predicting no change gives 0.70. A change of insulator was 0.69 eV off for electrons, against 0.64, and 0.87 for holes, against 0.92. Without silica, both were about twice as far off as predicting no change. Against internal photoemission, the conduction edges of insulators other than silica lay 0.5 eV too low on silicon, on average, and 0.5 eV too high on germanium. Barriers for holes were 0.7 eV too high on average, and Al₂O₃'s and HfO₂'s on silicon 0.9 to 2.3 eV too high. Nine of the alloy channels weren't compared, SiGe among them. The channel's gap, which the barrier for electrons subtracts, is unchecked, as are the density, the permittivity and the bonds.", "properties": {}}, "caveats": ["The potential feels no long-range field, and it sets where the ions near the interface end up, and so the interface's dipole. Melting eight pairs again in r²SCAN moved their mean barriers by up to 0.7 eV, and the standard errors leave that out.", "A stack has a gap if r²SCAN gives it over 0.3 eV at its one k-point. The others are averaged in, and the mean is unsound if they are the majority.", "By our own rule, a cell is partly crystallised if its cations' strongest Bragg peak is over half a perfect crystal's. Glassy ones have 0.15 to 0.4 of it, and some lie between.", "The hybrid's gaps of these glasses can miss those of real films by about 2 eV either way. Silica's is 9.9 eV against a measured 8.9 (Afanas'ev and Stesmans, 2000)."], "against_photoemission": "This very pair wasn't compared. In the check's AlLaO₃ on Si, the insulator's conduction edge over the channel's valence edge is within 0.1 eV of one group's measured value, and the barrier for holes is 0.36 eV above what follows from that group's gap of the insulator. In the check's LaLuO₃ on Si, the insulator's conduction edge over the channel's valence edge is 0.12 eV below one group's measured value, and the barrier for holes is 0.21 eV above what follows from that group's gap of the insulator. In the check's LaScO₃ on Si, the insulator's conduction edge over the channel's valence edge is 0.18 eV below one group's measured value, and the barrier for holes is within 0.1 eV of what follows from that group's gap of the insulator. This design may miss by another amount.", "this_stack": {"electron_barrier_ev": 1.508, "hole_barrier_ev": 2.083, "r2scan_gap_at_one_k_point_ev": 1.222}, "mean_of_all_stacks": {"electron_barrier_ev": 1.346, "hole_barrier_ev": 2.245, "percent_with_a_gap": 90.0}, "partly_crystallised": false, "strongest_bragg_peak_of_the_cations": 0.288, "mean_atom_of_the_channel_faces": {"bonds_to_insulator_anions": 2.0, "bonds_to_insulator_cations": 0.0, "bonds_along_the_face": 0.0, "share_with_under_four_bonds": 0.0}, "largest_force_left_ev_angstrom": 0.044, "quench_ps": 14.4, "structure_from_learned_potential": {"lattice_angstrom": [[10.88, 0.0, 0.0], [0.0, 10.88, 0.0], [0.0, 0.0, 32.619]], "sites_fractional": [["Si", 0.0238, 0.0131, 0.416], ["Si", 0.2267, 0.2325, 0.4154], ["Si", 0.9885, 0.478, 0.4189], ["Si", 0.2821, 0.768, 0.4184], ["Si", 0.4928, 0.9776, 0.4167], ["Si", 0.7789, 0.2718, 0.4199], ["Si", 0.5233, 0.5168, 0.4115], ["Si", 0.7408, 0.7299, 0.4118], ["Si", 0.1217, 0.372, 0.3743], ["Si", 0.378, 0.123, 0.3773], ["Si", 0.1339, 0.8714, 0.3765], ["Si", 0.3762, 0.6248, 0.3741], ["Si", 0.6337, 0.3689, 0.3753], ["Si", 0.8783, 0.1248, 0.3772], ["Si", 0.6297, 0.8743, 0.3734], ["Si", 0.8842, 0.6179, 0.375], ["Si", 0.9979, 0.2483, 0.3329], ["Si", 0.2526, 0.0007, 0.3339], ["Si", 0.0038, 0.7503, 0.3344], ["Si", 0.2483, 0.4992, 0.3339], ["Si", 0.5008, 0.2486, 0.3346], ["Si", 0.7528, 0.0035, 0.334], ["Si", 0.5008, 0.7508, 0.3325], ["Si", 0.7524, 0.4998, 0.3331], ["Si", 0.125, 0.125, 0.2918], ["Si", 0.375, 0.375, 0.2918], ["Si", 0.125, 0.625, 0.2918], ["Si", 0.375, 0.875, 0.2918], ["Si", 0.625, 0.125, 0.2918], ["Si", 0.875, 0.375, 0.2918], ["Si", 0.625, 0.625, 0.2918], ["Si", 0.875, 0.875, 0.2918], ["Si", 0.0, 0.0, 0.2502], ["Si", 0.25, 0.25, 0.2502], ["Si", 0.0, 0.5, 0.2502], ["Si", 0.25, 0.75, 0.2502], ["Si", 0.5, 0.0, 0.2502], ["Si", 0.75, 0.25, 0.2502], ["Si", 0.5, 0.5, 0.2502], ["Si", 0.75, 0.75, 0.2502], ["Si", 0.125, 0.375, 0.2085], ["Si", 0.375, 0.125, 0.2085], ["Si", 0.125, 0.875, 0.2085], ["Si", 0.375, 0.625, 0.2085], ["Si", 0.625, 0.375, 0.2085], ["Si", 0.875, 0.125, 0.2085], ["Si", 0.625, 0.875, 0.2085], ["Si", 0.875, 0.625, 0.2085], ["Si", 0.0, 0.25, 0.1668], ["Si", 0.25, 0.0, 0.1668], ["Si", 0.0, 0.75, 0.1668], ["Si", 0.25, 0.5, 0.1668], ["Si", 0.5, 0.25, 0.1668], ["Si", 0.75, 0.0, 0.1668], ["Si", 0.5, 0.75, 0.1668], ["Si", 0.75, 0.5, 0.1668], ["Si", 0.125, 0.125, 0.1251], ["Si", 0.375, 0.375, 0.1251], ["Si", 0.125, 0.625, 0.1251], ["Si", 0.375, 0.875, 0.1251], ["Si", 0.625, 0.125, 0.1251], ["Si", 0.875, 0.375, 0.1251], ["Si", 0.625, 0.625, 0.1251], ["Si", 0.875, 0.875, 0.1251], ["Si", 0.0036, 0.9964, 0.0843], ["Si", 0.2455, 0.2541, 0.0845], ["Si", 0.0001, 0.5009, 0.0818], ["Si", 0.2494, 0.7502, 0.0821], ["Si", 0.5004, 0.0002, 0.082], ["Si", 0.7501, 0.2499, 0.0821], ["Si", 0.5031, 0.4971, 0.0839], ["Si", 0.7472, 0.7545, 0.0826], ["Si", 0.1262, 0.3752, 0.039], ["Si", 0.3668, 0.128, 0.0442], ["Si", 0.1249, 0.8762, 0.0397], ["Si", 0.3825, 0.6255, 0.0428], ["Si", 0.6219, 0.372, 0.0396], ["Si", 0.883, 0.1227, 0.0433], ["Si", 0.6261, 0.8793, 0.0375], ["Si", 0.8756, 0.6321, 0.0412], ["Si", 0.023, 0.2174, 0.9984], ["Si", 0.2356, 0.02, 0.0002], ["Si", 0.9782, 0.7778, 0.9971], ["Si", 0.2801, 0.4868, 0.0008], ["Si", 0.4655, 0.2652, 0.0008], ["Si", 0.7796, 0.9908, 0.9989], ["Si", 0.5221, 0.7232, 0.9983], ["Si", 0.7313, 0.5225, 0.0018], ["O", 0.9627, 0.2698, 0.9564], ["La", 0.5085, 0.6217, 0.6871], ["La", 0.754, 0.1445, 0.6307], ["O", 0.3269, 0.6098, 0.7225], ["La", 0.3726, 0.9681, 0.7604], ["O", 0.7216, 0.2163, 0.7918], ["La", 0.0117, 0.4918, 0.9557], ["O", 0.5197, 0.2016, 0.6364], ["O", 0.126, 0.1228, 0.43], ["O", 0.0216, 0.742, 0.8423], ["O", 0.677, 0.8648, 0.8893], ["O", 0.5135, 0.0523, 0.8022], ["O", 0.4013, 0.914, 0.8837], ["La", 0.3876, 0.8925, 0.5157], ["La", 0.3334, 0.619, 0.7989], ["O", 0.611, 0.8443, 0.5236], ["O", 0.4807, 0.4798, 0.4579], ["O", 0.3534, 0.617, 0.8737], ["La", 0.6272, 0.3773, 0.8327], ["O", 0.9799, 0.9574, 0.4599], ["O", 0.5644, 0.9768, 0.7147], ["La", 0.0366, 0.7347, 0.4984], ["O", 0.2446, 0.7198, 0.4637], ["La", 0.5321, 0.9758, 0.9353], ["O", 0.2719, 0.9312, 0.6954], ["O", 0.307, 0.9612, 0.9624], ["O", 0.1551, 0.8909, 0.5369], ["O", 0.3564, 0.1833, 0.73], ["O", 0.9517, 0.044, 0.6391], ["La", 0.8012, 0.3038, 0.5315], ["O", 0.8347, 0.4826, 0.78], ["O", 0.6899, 0.489, 0.5303], ["La", 0.7064, 0.0369, 0.8333], ["O", 0.5592, 0.4401, 0.8976], ["O", 0.4406, 0.9593, 0.5805], ["O", 0.4147, 0.345, 0.8261], ["O", 0.1222, 0.7589, 0.633], ["La", 0.5719, 0.6612, 0.8877], ["O", 0.6833, 0.9335, 0.6376], ["La", 0.0477, 0.9114, 0.8], ["O", 0.3396, 0.0962, 0.5117], ["O", 0.2228, 0.2383, 0.8767], ["La", 0.4901, 0.2394, 0.4813], ["O", 0.1492, 0.6015, 0.5404], ["O", 0.6414, 0.5909, 0.6252], ["O", 0.8832, 0.3757, 0.4342], ["O", 0.7825, 0.2295, 0.6947], ["O", 0.9315, 0.0016, 0.8594], ["O", 0.2203, 0.0607, 0.8022], ["La", 0.3873, 0.1709, 0.5774], ["O", 0.0131, 0.9054, 0.7252], ["La", 0.9901, 0.5205, 0.8348], ["La", 0.4432, 0.9847, 0.6552], ["La", 0.275, 0.5, 0.4956], ["O", 0.7644, 0.3402, 0.603], ["La", 0.6116, 0.7872, 0.5947], ["O", 0.6308, 0.6245, 0.9858], ["O", 0.5497, 0.0244, 0.4597], ["O", 0.7343, 0.0628, 0.9587], ["O", 0.2313, 0.5475, 0.9583], ["O", 0.0525, 0.5348, 0.4591], ["O", 0.5051, 0.1955, 0.9596], ["O", 0.8072, 0.3025, 0.8745], ["La", 0.8823, 0.8124, 0.8934], ["O", 0.6057, 0.2221, 0.5414], ["O", 0.7947, 0.4711, 0.9604], ["O", 0.8736, 0.8799, 0.9818], ["La", 0.7661, 0.8995, 0.7104], ["La", 0.6132, 0.6433, 0.497], ["O", 0.2725, 0.2996, 0.4567], ["La", 0.2207, 0.2809, 0.7865], ["La", 0.3794, 0.1045, 0.8568], ["La", 0.5566, 0.4334, 0.5851], ["O", 0.1286, 0.1181, 0.9839], ["O", 0.3765, 0.4879, 0.6276], ["La", 0.0106, 0.2087, 0.8805], ["O", 0.6292, 0.6253, 0.4215], ["O", 0.5573, 0.6061, 0.814], ["La", 0.7393, 0.6738, 0.7889], ["O", 0.0224, 0.7222, 0.9527], ["O", 0.1727, 0.4931, 0.7995], ["Sr", 0.5829, 0.1978, 0.7351], ["O", 0.5502, 0.4114, 0.6984], ["O", 0.5863, 0.1403, 0.8829], ["O", 0.3879, 0.3607, 0.5366], ["O", 0.898, 0.1107, 0.5362], ["La", 0.2799, 0.655, 0.5969], ["O", 0.7229, 0.2234, 0.4629], ["O", 0.4375, 0.7663, 0.6385], ["La", 0.7, 0.2784, 0.932], ["La", 0.3628, 0.3234, 0.6759], ["Sr", 0.1099, 0.0902, 0.5058], ["La", 0.0106, 0.8961, 0.5931], ["La", 0.3302, 0.4169, 0.8953], ["O", 0.3737, 0.3775, 0.9838], ["La", 0.7723, 0.9665, 0.4986], ["O", 0.2306, 0.8007, 0.7753], ["O", 0.0883, 0.2559, 0.7262], ["O", 0.0195, 0.2862, 0.8152], ["Sr", 0.2636, 0.7712, 0.9217], ["O", 0.7943, 0.8853, 0.7827], ["O", 0.0703, 0.4454, 0.8945], ["La", 0.1669, 0.7538, 0.7055], ["O", 0.7044, 0.7014, 0.7162], ["O", 0.7867, 0.6374, 0.8621], ["O", 0.4723, 0.7582, 0.953], ["O", 0.2621, 0.1543, 0.6369], ["La", 0.1108, 0.0854, 0.6861], ["O", 0.8829, 0.8221, 0.5422], ["O", 0.7822, 0.7684, 0.4579], ["La", 0.8938, 0.2882, 0.7581], ["O", 0.4369, 0.6524, 0.5424], ["O", 0.3885, 0.8726, 0.431], ["Sr", 0.757, 0.4501, 0.6699]]}, "structure_after_r2scan": {"lattice_angstrom": [[10.88, 0.0, 0.0], [0.0, 10.88, 0.0], [0.0, 0.0, 32.619]], "sites_fractional": [["Si", 0.0215, 0.0159, 0.4158], ["Si", 0.223, 0.2344, 0.4153], ["Si", 0.9858, 0.479, 0.4188], ["Si", 0.2793, 0.7714, 0.4177], ["Si", 0.4901, 0.9803, 0.4161], ["Si", 0.7749, 0.2746, 0.4194], ["Si", 0.521, 0.5189, 0.4112], ["Si", 0.7388, 0.7302, 0.4118], ["Si", 0.1194, 0.3733, 0.374], ["Si", 0.3756, 0.1252, 0.3772], ["Si", 0.1313, 0.8741, 0.3762], ["Si", 0.3735, 0.626, 0.374], ["Si", 0.6314, 0.3715, 0.3749], ["Si", 0.8754, 0.1265, 0.3773], ["Si", 0.6285, 0.876, 0.3735], ["Si", 0.8826, 0.6197, 0.3749], ["Si", 0.997, 0.2482, 0.3327], ["Si", 0.2522, 0.0013, 0.3336], ["Si", 0.0033, 0.7505, 0.3341], ["Si", 0.2477, 0.499, 0.3336], ["Si", 0.5002, 0.2488, 0.3343], ["Si", 0.7524, 0.0035, 0.3337], ["Si", 0.5004, 0.7509, 0.3325], ["Si", 0.7522, 0.5005, 0.3328], ["Si", 0.125, 0.125, 0.2918], ["Si", 0.375, 0.375, 0.2918], ["Si", 0.125, 0.625, 0.2918], ["Si", 0.375, 0.875, 0.2918], ["Si", 0.625, 0.125, 0.2918], ["Si", 0.875, 0.375, 0.2918], ["Si", 0.625, 0.625, 0.2918], ["Si", 0.875, 0.875, 0.2918], ["Si", 0.0, 0.0, 0.2502], ["Si", 0.25, 0.25, 0.2502], ["Si", 0.0, 0.5, 0.2502], ["Si", 0.25, 0.75, 0.2502], ["Si", 0.5, 0.0, 0.2502], ["Si", 0.75, 0.25, 0.2502], ["Si", 0.5, 0.5, 0.2502], ["Si", 0.75, 0.75, 0.2502], ["Si", 0.125, 0.375, 0.2085], ["Si", 0.375, 0.125, 0.2085], ["Si", 0.125, 0.875, 0.2085], ["Si", 0.375, 0.625, 0.2085], ["Si", 0.625, 0.375, 0.2085], ["Si", 0.875, 0.125, 0.2085], ["Si", 0.625, 0.875, 0.2085], ["Si", 0.875, 0.625, 0.2085], ["Si", 0.0, 0.25, 0.1668], ["Si", 0.25, 0.0, 0.1668], ["Si", 0.0, 0.75, 0.1668], ["Si", 0.25, 0.5, 0.1668], ["Si", 0.5, 0.25, 0.1668], ["Si", 0.75, 0.0, 0.1668], ["Si", 0.5, 0.75, 0.1668], ["Si", 0.75, 0.5, 0.1668], ["Si", 0.125, 0.125, 0.1251], ["Si", 0.375, 0.375, 0.1251], ["Si", 0.125, 0.625, 0.1251], ["Si", 0.375, 0.875, 0.1251], ["Si", 0.625, 0.125, 0.1251], ["Si", 0.875, 0.375, 0.1251], ["Si", 0.625, 0.625, 0.1251], ["Si", 0.875, 0.875, 0.1251], ["Si", 0.0018, 0.9974, 0.0845], ["Si", 0.2444, 0.2544, 0.0853], ["Si", 0.0001, 0.5007, 0.0822], ["Si", 0.2487, 0.7498, 0.0826], ["Si", 0.5006, 0.9993, 0.0829], ["Si", 0.7503, 0.2496, 0.0828], ["Si", 0.501, 0.4984, 0.0844], ["Si", 0.7472, 0.7543, 0.0828], ["Si", 0.124, 0.3733, 0.0399], ["Si", 0.3652, 0.1253, 0.0467], ["Si", 0.1225, 0.8747, 0.0409], ["Si", 0.3779, 0.6239, 0.0428], ["Si", 0.6198, 0.3707, 0.0417], ["Si", 0.8803, 0.1231, 0.0433], ["Si", 0.6246, 0.8787, 0.0383], ["Si", 0.875, 0.6301, 0.0416], ["Si", 0.0215, 0.2167, 0.9987], ["Si", 0.2342, 0.0192, 0.0025], ["Si", 0.9762, 0.7772, 0.9978], ["Si", 0.277, 0.4821, 0.001], ["Si", 0.4642, 0.2621, 0.0042], ["Si", 0.7766, 0.9904, 0.9993], ["Si", 0.5208, 0.7219, 0.9999], ["Si", 0.7283, 0.5185, 0.0035], ["O", 0.9629, 0.2683, 0.9565], ["La", 0.4966, 0.6263, 0.6877], ["La", 0.7434, 0.1486, 0.6292], ["O", 0.3151, 0.6229, 0.7251], ["La", 0.3611, 0.9838, 0.759], ["O", 0.7127, 0.2284, 0.7884], ["La", 0.0038, 0.4924, 0.9553], ["O", 0.5068, 0.2082, 0.6353], ["O", 0.1227, 0.1254, 0.4302], ["O", 0.0071, 0.7497, 0.838], ["O", 0.6736, 0.863, 0.8884], ["O", 0.5055, 0.0508, 0.8029], ["O", 0.3873, 0.9154, 0.8859], ["La", 0.3772, 0.8961, 0.5152], ["La", 0.3298, 0.6451, 0.8009], ["O", 0.6007, 0.8493, 0.5224], ["O", 0.4768, 0.4818, 0.4574], ["O", 0.3546, 0.6312, 0.8746], ["La", 0.6095, 0.3778, 0.8316], ["O", 0.9759, 0.9603, 0.4596], ["O", 0.5518, 0.9873, 0.713], ["La", 0.0283, 0.7406, 0.4974], ["O", 0.2398, 0.7265, 0.4633], ["La", 0.5261, 0.974, 0.935], ["O", 0.2561, 0.9417, 0.694], ["O", 0.3074, 0.958, 0.9658], ["O", 0.143, 0.8953, 0.5374], ["O", 0.3478, 0.1937, 0.73], ["O", 0.9421, 0.0532, 0.6361], ["La", 0.7883, 0.3075, 0.5312], ["O", 0.8508, 0.5061, 0.7736], ["O", 0.68, 0.4946, 0.5308], ["La", 0.7002, 0.052, 0.8344], ["O", 0.5505, 0.4367, 0.8967], ["O", 0.4295, 0.962, 0.5796], ["O", 0.4075, 0.3293, 0.8264], ["O", 0.1059, 0.7577, 0.6333], ["La", 0.5702, 0.6568, 0.8889], ["O", 0.6771, 0.9354, 0.6366], ["La", 0.0328, 0.9234, 0.7978], ["O", 0.3287, 0.0993, 0.5106], ["O", 0.21, 0.2363, 0.8787], ["La", 0.4807, 0.2432, 0.481], ["O", 0.1442, 0.6098, 0.5394], ["O", 0.63, 0.5966, 0.625], ["O", 0.88, 0.3772, 0.4339], ["O", 0.7751, 0.2354, 0.6926], ["O", 0.9266, 0.0062, 0.8589], ["O", 0.2057, 0.0745, 0.8004], ["La", 0.3766, 0.1748, 0.5763], ["O", 0.9962, 0.9161, 0.7231], ["La", 0.9874, 0.5305, 0.8331], ["La", 0.4302, 0.9881, 0.6544], ["La", 0.2692, 0.5064, 0.4949], ["O", 0.7527, 0.3457, 0.6021], ["La", 0.6013, 0.7912, 0.594], ["O", 0.6298, 0.623, 0.9885], ["O", 0.5451, 0.0293, 0.4589], ["O", 0.7322, 0.0599, 0.9588], ["O", 0.2262, 0.5394, 0.9584], ["O", 0.0489, 0.5365, 0.459], ["O", 0.5072, 0.1874, 0.9647], ["O", 0.7862, 0.2736, 0.8726], ["La", 0.8766, 0.8156, 0.8916], ["O", 0.5931, 0.2247, 0.541], ["O", 0.7866, 0.4641, 0.9619], ["O", 0.8714, 0.8791, 0.9837], ["La", 0.7551, 0.907, 0.7102], ["La", 0.6064, 0.6479, 0.497], ["O", 0.267, 0.3051, 0.4561], ["La", 0.2136, 0.2881, 0.785], ["La", 0.3668, 0.1032, 0.857], ["La", 0.5445, 0.4397, 0.5851], ["O", 0.1284, 0.1172, 0.986], ["O", 0.3619, 0.4952, 0.6283], ["La", 0.9994, 0.2124, 0.879], ["O", 0.6266, 0.6271, 0.4212], ["O", 0.5514, 0.6068, 0.8138], ["La", 0.7346, 0.6831, 0.7891], ["O", 0.0212, 0.7243, 0.9533], ["O", 0.1959, 0.4951, 0.8154], ["Sr", 0.5758, 0.207, 0.7322], ["O", 0.5407, 0.4172, 0.6966], ["O", 0.5681, 0.1336, 0.885], ["O", 0.3746, 0.3656, 0.5363], ["O", 0.8833, 0.1137, 0.5356], ["La", 0.2687, 0.6615, 0.5969], ["O", 0.7155, 0.2275, 0.4621], ["O", 0.4255, 0.7709, 0.6388], ["La", 0.6845, 0.2774, 0.9314], ["La", 0.349, 0.3272, 0.674], ["Sr", 0.0983, 0.0947, 0.5069], ["La", 0.996, 0.8961, 0.5929], ["La", 0.3039, 0.4264, 0.8868], ["O", 0.3728, 0.3727, 0.9873], ["La", 0.7624, 0.9702, 0.4975], ["O", 0.2171, 0.8157, 0.775], ["O", 0.0815, 0.2707, 0.7238], ["O", 0.0093, 0.3011, 0.8132], ["Sr", 0.2614, 0.7705, 0.925], ["O", 0.7854, 0.8946, 0.783], ["O", 0.0549, 0.4475, 0.894], ["La", 0.155, 0.7634, 0.7054], ["O", 0.6884, 0.7106, 0.7176], ["O", 0.7856, 0.6314, 0.8628], ["O", 0.4723, 0.7558, 0.9545], ["O", 0.249, 0.1616, 0.6355], ["La", 0.095, 0.0955, 0.6841], ["O", 0.8724, 0.8243, 0.5411], ["O", 0.7812, 0.7681, 0.4578], ["La", 0.8865, 0.3032, 0.7554], ["O", 0.4308, 0.6549, 0.5426], ["O", 0.3877, 0.8737, 0.4301], ["Sr", 0.7489, 0.4568, 0.6682]]}, "definitions": "The barrier for holes is the channel's valence edge less the insulator's, and that for electrons is the insulator's conduction edge less the channel's. By our own rule, the glass's valence edge passes over one filled level for every 20 anions, which in oxides usually puts it 0.2 to 0.7 eV under the highest, and with nitrogen can put it further. Its conduction edge passes over up to as many empty levels that are spread over fewer than ten atoms.", "run_times": ["r²SCAN and HSE06 on the channel's crystal in our DFT code (8 atoms): 26 s on 16 vCPUs (Intel Xeon).", "melt, quench and vibrations of the glass with PET-MAD, 6 runs (93 atoms): 1,514 to 1,642 s each on 4 vCPUs (AMD EPYC).", "r²SCAN relaxation of the glass in our DFT code, 6 runs (93 atoms): 165 to 1,077 s each on 16 vCPUs (AMD EPYC, Intel Xeon).", "levels of the glass in our DFT code, once with HSE06 and twice with dielectric-dependent PBE0, 6 runs (93 atoms): 235 to 712 s each on 16 vCPUs (AMD EPYC, Intel Xeon).", "melt and quench of the insulator on the channel with PET-MAD, 10 runs (202 atoms): 482 to 1,127 s each on 16 vCPUs (AMD EPYC, Intel Xeon).", "r²SCAN relaxation of the stack in our DFT code, 10 runs (202 atoms): 127 to 354 s each on 16 vCPUs (AMD EPYC, Intel Xeon)."]}